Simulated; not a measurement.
{"formula": "Fe3P", "space_group": "I-4", "property": "magnetic moments under pressure", "method": {"name": "r²SCAN, from cells of slightly less and more volume with the shape and atoms relaxed, at 0 K", "program": "dft", "known_error": "In our tests of r²SCAN on three strongly magnetic metals, the net moment's fall with pressure was within 12% of the measured one in two of them, but three times too small in YFe₂, and in 29 crystals whose d ln m/d ln V was 1 or more, another meta-GGA found no magnetic order in half, and typically differed by a factor of two in the rest."}, "notes": ["The remaining notes are on the crystal's structure and ground state.", "r²SCAN can give a metal moments that are too large, or that the real one lacks, and can choose the wrong order."], "values": {"log_moment_slope_with_log_volume": 0.83, "hydrostatic_bulk_modulus_GPa": 176}, "measured": ["The measured bulk modulus is 162.1 GPa, at 300 K, by x-ray diffraction under pressure, on a single crystal (Lai et al., Earth and Planetary Science Letters, 2019).", "A bulk modulus that is fitted to volumes under pressure depends on how fast the fit lets it rise with pressure, and can be off by several per cent. At room temperature it also tends to lie below its value at 0 K.", "Measured: bulk modulus 159 GPa (tetragonal schreibersite, powder, 300 K, synchrotron X-ray diffraction in diamond anvil cell)."], "structure": {"cell": {"a": 9.115, "c": 4.377}, "sites": [["Fe", "8g", 0.0121, 0.1422, 0.2465], ["Fe", "8g", 0.0855, 0.5991, 0.0123], ["Fe", "8g", 0.1859, 0.7121, 0.4904], ["P", "8g", 0.0252, 0.2086, 0.7445]], "relaxed_in": "r²SCAN", "starting_structure": "a calculated one from the Materials Project"}, "ground_state": {"method": "r²SCAN", "program": "dft", "energy_above_hull_meV_per_atom": 0, "magnetic_order": "ferromagnetic"}, "notes_on_the_results": {"notes": ["With 2% less and more volume (steps of 0.02 in ln V), and the shape and atoms relaxed, in the same magnetic order, the pressure changes by +3.67 and −3.36 GPa, which is a bulk modulus of 176 GPa. Each 1% of volume changes a by 0.33% and c by 0.34%.", "The integral of the spin density's size, which is 1.96 μB per atom, changes by −1.70% when squeezed and by +1.62% when stretched, so d ln m/d ln V is 0.83. The net moment changes by −0.112 and +0.107 μB per formula unit."]}, "run_times": {"this_property": ["r²SCAN relaxation in a fixed cell, 7 runs (16 atoms, 648 k-points, spin-polarised): from 62 s (2 steps) to 2.4 min (4 steps) on 16 vCPUs (AMD EPYC), summing to 13 min."]}}